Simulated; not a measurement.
{"formula": "Li4RhSiO6", "space_group": "C2", "property": "a calculation that gave no result", "of": {"calculation": "magnetocrystalline anisotropy", "settings": {"functional": "r2SCAN", "self-consistent": false}}, "method": {"name": "magnetocrystalline anisotropy, for the crystal as relaxed in r²SCAN", "program": "dft"}, "notes": ["The remaining notes are on the crystal's structure and ground state.", "r²SCAN can choose the wrong magnetic order, or give one to a crystal that really has none."], "caution": "The crystal's structure or ground state is in some doubt; see the notes after the results.", "structure": {"cell": {"a": 4.986, "b": 8.512, "c": 4.993, "beta": 110.18}, "sites": [["Li", "2a", 0, 0, 0], ["Li", "2a", 0, 0.3207, 0], ["Li", "2a", 0, 0.6649, 0], ["Li", "2b", 0, 0.1678, 0.5], ["Rh", "2b", 0, 0.8346, 0.5], ["Si", "2b", 0, 0.496, 0.5], ["O", "4c", 0.2166, 0.6492, 0.7206], ["O", "4c", 0.2235, 0.4898, 0.2819], ["O", "4c", 0.2299, 0.3504, 0.7239]], "relaxed_in": "r²SCAN", "starting_structure": "a calculated one from the Open Quantum Materials Database"}, "ground_state": {"method": "r²SCAN", "program": "dft", "energy_above_hull_meV_per_atom": 47, "magnetic_order": "ferromagnetic", "kind_of_order_is_decided_in_this_method": false}, "notes_on_the_results": {"notes": ["The anisotropy is not settled, since r²SCAN loses the gap that the crystal has in its ground state; and since the spins' response to spin–orbit coupling could not be solved in second variation. The finest k-mesh has 448 points, with a smearing of 0.1 eV.", "The remaining notes are on the crystal's structure and ground state.", "The magnetic order is undecided, since the lowest states are too close to rank with confidence.", "The gap depends on the order: in r²SCAN and on the same k-points, another state, with opposed spins and no net moment, has a gap of 0.27 eV.", "Without a U, the gap in r²SCAN of a compound with moments on an open d shell can be several times too narrow.", "The ground state leaves out spin–orbit coupling, which is strong on Rh, and can change or remove the moments, and with them the order and any gap."]}, "run_times": {"this_calculation": ["r²SCAN single point with force-theorem magnetic anisotropy, stopped by an error (12 atoms, 448 k-points, spin-polarised): 30 s on 16 vCPUs (AMD EPYC).", "r²SCAN single point (12 atoms, 448 k-points, spin-polarised): 17 s on 16 vCPUs (AMD EPYC).", "pymatgen, Ewald sums of magnetic dipoles: 1 s on 4 vCPUs (AMD EPYC).", "Together these used 13 vCPU-minutes."]}}